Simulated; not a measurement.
{"formula": "AuGeSe3", "space_group": "C2/m", "property": "plasma frequency and Fermi velocity", "method": {"name": "r²SCAN+rVV10", "program": "The DFT code and BoltzTraP2 26.3.1", "known_error": "In our tests on 28 metals, its plasma frequencies missed the measured ones by 13% in the median and were mostly too high, most of all in the magnets Fe and FeSn, at 1.7 and 2.6 times the measured."}, "notes": ["BoltzTraP2 interpolated the bands from 644 irreducible k-points. The sums over the Fermi surface are at 300 K, without spin–orbit coupling. The plasma frequency is Drude's, unscreened. All electrons are taken to have one mean free path λ, which isn't calculated. Correlations that make electrons heavier are left out."], "structure": {"cell": {"a": 13.63, "b": 3.761, "c": 9.907, "beta": 96.22}, "sites": [["Au", "4i", 0.1151, 0, 0.4062], ["Ge", "4i", 0.425, 0, 0.2063], ["Se", "4i", 0.1356, 0, 0.93], ["Se", "4i", 0.3549, 0, 0.4193], ["Se", "4i", 0.3989, 0, 0.7682]], "relaxed_in": "r²SCAN+rVV10", "starting_structure": "a calculated one from the Alexandria database"}, "values": {"plasma_frequency_eV": 2.5, "rms_fermi_velocity_1e5_m_per_s": 3.91, "resistivity_times_mean_free_path_1e-16_ohm_m2": 32.5, "lowest_plasma_frequency_eV": 0.71, "highest_plasma_frequency_eV": 3.03, "resistivity_times_mean_free_path_along_best_axis_1e-16_ohm_m2": 21.8, "resistivity_times_mean_free_path_along_worst_axis_1e-16_ohm_m2": 309}, "ground_state": {"method": "r²SCAN+rVV10", "program": "dft", "energy_above_hull_meV_per_atom": 80, "magnetic_order": "none"}, "notes_on_the_results": {"notes": ["The plasma frequency is 3.03 eV along b, 3.02 along c and 0.71 normal to the bc plane, with a root mean square of 2.50. On their own k-mesh, these sums have 0.40 states per eV and atom at the Fermi level.", "The resistivity times λ is 21.8 × 10⁻¹⁶ Ω m² along c, 23.1 along b and 309 normal to the bc plane, with a harmonic mean of 32.5."]}, "run_times": {"this_property": ["r²SCAN+rVV10 single point with band energies, 5 runs (10 atoms, 180 k-points): from 11 s (bands at 91 k-points) to 24 s (bands at 644 k-points) on 16 vCPUs (AMD EPYC), summing to 90 s.", "BoltzTraP2, band interpolation and Boltzmann transport, 3 runs (10 atoms, 2 bands): from 2 s (91 irreducible k-points) to 4 s (644 irreducible k-points) on 4 vCPUs (AMD EPYC), summing to 8 s.", "Together these used 25 vCPU-minutes."]}}